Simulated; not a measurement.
{"formula": "Ca3Fe2Si3O12", "space_group": "Ia-3d", "property": "a first look at the mean thermal expansion and, from orthorhombic up, each axis's", "method": {"name": "quasi-harmonic phonons in a learned potential, starting from the crystal as relaxed in r²SCAN+U (U = 2.5 eV on Fe)", "program": "the learned potential PET-OMat", "settings": {"potential": "PET-OMat"}, "run_in": "PET-OMat", "by_quantity": ["bulk modulus: PET-OMat, Reuss's bound at 300 K, on a structure that the potential relaxed and DFT didn't", "Grüneisen parameter, linear thermal expansion: PET-OMat, quasi-harmonic to first order, on a structure that the potential relaxed and DFT didn't, at 300 K", "heat capacity: PET-OMat, quasi-harmonic to first order, at constant pressure, on a structure that the potential relaxed and DFT didn't, at 300 K", "mean linear thermal expansion: PET-OMat, quasi-harmonic to first order, on a structure that the potential relaxed and DFT didn't"], "in_general": "The potential, not DFT, relaxes the crystal, whose phonons are calculated with it pulled and pushed. Grüneisen's relation gives the expansion, at the volume of 0 K. A potential's phonons can change erratically with strain. Which axis expands most is often wrong. The potential gives the forces and stresses. Our own scripts relax the crystal and take its compliance and force constants by finite differences, phonopy interpolates those, and the scripts sum over the modes.", "caveats": ["This first-order formula was chosen here over the full quasi-harmonic one because it matched measured expansions better, and this crystal may have been among those compared."]}, "values": {"mean_linear_thermal_expansion_at_300_K_by_a_learned_potential_in_10⁻⁶/K": 9.1, "mean_linear_thermal_expansion_from_300_to_1000_K_by_a_learned_potential_in_10⁻⁶/K": 10.7, "mean_Grüneisen_parameter_at_300_K_by_a_learned_potential": 1.4, "thermal_pressure_coefficient_at_300_K_by_a_learned_potential_in_MPa/K": 3.63, "Reuss_bulk_modulus_at_300_K_by_a_learned_potential_in_GPa": "130.8 (and 137.3 at 0 K without vibrations)", "heat_capacity_at_constant_pressure_at_300_K_by_a_learned_potential_in_J/(K·mol_of_atoms)": 18.1, "thermal_expansion_along_a_at_300_K_by_a_learned_potential_in_10⁻⁶/K": 9.1, "thermal_expansion_along_b_at_300_K_by_a_learned_potential_in_10⁻⁶/K": 9.1, "thermal_expansion_along_c_at_300_K_by_a_learned_potential_in_10⁻⁶/K": 9.1}, "structure": {"cell": {"a": 12.071}, "sites": [["Ca", "24c", 0.125, 0, 0.25], ["Fe", "16a", 0, 0, 0], ["Si", "24d", 0.375, 0, 0.25], ["O", "96h", 0.0395, 0.049, 0.6558]], "relaxed_in": "r²SCAN+U (U = 2.5 eV on Fe)", "starting_structure": "a measured one from the Crystallography Open Database"}, "notes_on_the_results": {"notes": ["Thermal expansion, quasi-harmonic to first order, in the learned potential PET-OMat, which learned PBE. The potential itself relaxed the crystal, to 11.32 Å³ per atom, and every value here is for that structure, which DFT didn't relax. The phonons are on a dense mesh, with the crystal pulled and pushed a little. It leaves out electrons, spins, defects, melting and other changes of phase, and any anharmonicity beyond the modes' shift with strain. PET-OMat learned the oxides and fluorides of Fe with a Hubbard U. PET-OMat takes no spins as input, and learned mostly from parallel ones.", "At 300 K the mean linear coefficient is 9.1 × 10⁻⁶/K. The mean coefficient is 3.8 at 100 K, 7.4 at 200 K, 10.0 at 400 K, 10.5 at 500 K, 11.0 at 700 K, 11.4 at 1000 K and 11.5 at 1300 K, and averages 10.7 from 300 to 1000 K. The modes and the stiffness are kept as at 0 K, so a real crystal's coefficient usually rises further when hot.", "At 300 K the coefficient is the mean Grüneisen parameter, 1.40, times the heat capacity, 2.60 J/(K cm³), over three times the bulk modulus, 133.1 GPa by Reuss's bound, all at the volume that zero-point motion gives at 0 K. The first two multiply to the thermal pressure coefficient, by which the pressure rises at fixed volume: 3.63 MPa/K.", "The lowest third of the modes, at 195 cm⁻¹ on average and with 35% of their kinetic energy on Ca, have a Grüneisen parameter of 1.79, and add 5.0 × 10⁻⁶/K to the mean coefficient. For the middle third (356 cm⁻¹, 74% on O) those are 1.27 and 3.0, and for the highest (698 cm⁻¹, 73% on O) 0.80 and 1.1.", "Zero-point motion changes the static crystal's volume by +0.88%, and warming to 300 K by a further +0.47%. That takes the bulk modulus from the static crystal's 137.3 GPa to 130.8. The heat capacity at 300 K is 17.9 J/(K·mol of atoms) at constant volume, and 18.1 at constant pressure."]}, "run_times": {"this_calculation": ["The learned potential PET-OMat, relaxation (80 atoms): 17 s on 4 vCPUs (AMD EPYC).", "The learned potential PET-OMat, relaxation, and quasi-harmonic phonons in supercells (80-atom unit cell): 1.9 min on 16 vCPUs (Intel Xeon).", "Together these used 32 vCPU-minutes."]}}